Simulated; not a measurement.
{"formula": "La3PtCu", "space_group": "P-1", "property": "Bader charges", "method": {"name": "r²SCAN, with Bader's analysis of the density", "program": "our DFT code", "known_error": "In our tests on over 100 crystals, our DFT code's and VASP's mean charges of an element differed by 0.01 e in the median, and by about 0.3 e at most, in perchlorates, where our DFT code's match a calculation with all the electrons."}, "notes": ["Sites are numbered by element in the order of the structure's list, and are given only where an element's atoms differ by 0.05 e or more.", "A Bader charge is not an oxidation state: in a salt it's usually smaller, and in an alloy it also counts how the atoms share the space.", "Our own script averages the atoms' charges, and gives any maximum of the density on a bond between two like atoms of a non-metal or metalloid to those atoms.", "Electrons between the atoms, as in an electride, count as an atom's unless the density has a maximum there.", "The values leave out spin–orbit coupling."], "caution": "The crystal's structure or ground state is in some doubt; see the notes after the results.", "values": {"mean_charges_e": {"La": 1.06, "Pt": -1.86, "Cu": -1.32}, "charges_of_unlike_sites_e": {"La1": 1.07, "La2": 1.17, "La3": 0.93}, "mean_basin_volumes_Å3": {"La": 28.8, "Pt": 32.1, "Cu": 26.8}}, "structure": {"cell": {"a": 6.244, "b": 7.042, "c": 7.513, "alpha": 79.68, "beta": 88.24, "gamma": 63.67}, "sites": [["La", "2i", 0.0578, 0.1876, 0.1521], ["La", "2i", 0.2514, 0.1752, 0.6503], ["La", "2i", 0.4264, 0.5022, 0.253], ["Pt", "2i", 0.2472, 0.8375, 0.4707], ["Cu", "2i", 0.4635, 0.8406, 0.9849]], "relaxed_in": "r²SCAN", "starting_structure": "a calculated one from the Alexandria database"}, "ground_state": {"method": "r²SCAN", "program": "our DFT code", "energy_above_hull_meV_per_atom": 81, "magnetic_order": "ferromagnetic", "kind_of_order_is_decided_in_this_method": false}, "notes_on_the_results": {"notes": ["The remaining notes are on the crystal's structure and ground state.", "The magnetic order is undecided, since the lowest states are too close to rank with confidence. DFT often gives a metal weak moments that the real one lacks, so this one's may not be real."]}, "run_times": {"this_property": ["Our DFT code, r²SCAN single point with Bader charges (10 atoms, 336 k-points, spin-polarised): 5.3 min on 16 vCPUs (Intel Xeon)."]}}